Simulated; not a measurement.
{"film": "TiSi", "face": "TiSi(210)", "precursor": "TiBr4", "co_reactants": ["SiH3N(CH3)2"], "about": "A calculated cycle of thermal atomic layer deposition (ALD), in growth on one face of the film itself, so it says nothing of nucleation on another material. Its values are calculated, and use a measurement only where they say so. The precursor and the process may never have been tried, and volatility wasn't calculated. * marks an adsorbed species, (g) a gas and (s) a solid. Formulas show which atoms are joined, and no multiple bonds.", "caveat": "In rev-vdW-DF2's tests of this slab with Cl, CO and an adatom, a finer k-mesh than the energies' moved an energy of adsorption by up to 0.005 eV (0.3%), a wider cell (where the site was the same) by 0.006 eV (0.4%), and more held layers by 0.03 eV (1.6%), where the percentages are of those energies' mean size.", "series": ["Thermal ALD on TiSi(210) with SiH3N(CH3)2, in which the metal's precursor changes", "Thermal ALD on TiSi(210) from TiBr4, in which the co-reactant changes", "Thermal ALD from TiBr4 and SiH3N(CH3)2, in which the film or its face changes"], "conditions": "TiBr4 at 10 Pa for 2 s, then SiH3N(CH3)2 at 100 Pa for 10 s, each followed by 5 s in vacuum.", "method": {"slab": "The slab was cut from the crystal at rev-vdW-DF2's lattice (a = 6.520, b = 3.632, c = 4.994 Å), and is 8.2 Å thick, with its lowest 56% of atoms held and Si outermost. In rev-vdW-DF2 it had the lowest surface energy of 38 endings of 9 low-index faces that aren't polar, each in its smallest cell, at chemical potentials midway between those of the film's equilibria with its two neighbouring solids.", "dft": "Plane-wave PAW DFT in our DFT code. Each adsorbed fragment and each step was calculated alone on a slab about 11 to 14 Å wide. Learned potentials proposed poses and paths, and rev-vdW-DF2 gave the structures and the adsorbates' harmonic vibrations. r²SCAN+rVV10, optB88-vdW and RPBE are single points on those. optB88-vdW is close kin to rev-vdW-DF2, so their agreement shows little. RPBE has no dispersion, and can leave a molecule unbound on those structures, which acts as a false barrier to its landing, so its kinetics means little for bulky precursors.", "network": "The steps were listed by rule: the loss of each ligand, the scissions of small fragments, chosen transfers of H and of ligands, and the ways to volatile products. A step outside that list may be faster. A metal complex or silane that any of our cycles doses is taken only in the pose in which it lands, even where a step makes it on the face. Some have a form that is lower by 0.2 to about 2 eV, so such a step can be far too slow. A larger ligand breaks down only by the one or two routes that a rough search with the learned potential PET-MAD found easiest, and takes H in one order. That choice matters: for one Ru precursor, adding other cycles' carbon fragments cut the growth 7 to 600 times, and the precursor's own deposition thousands of times.", "rates": "Harmonic transition-state theory, on the adsorbates' own modes less a saddle's lowest, with those under 50 cm⁻¹ raised to that, and ideal gases with their full entropy. There's no tunnelling, and equivalent paths count once. Diffusion and a molecule's landing in its adsorbed state are assumed to have no barrier. An atom joins or leaves a solid, with no barrier, as a bare adatom. On a flat face a lone one usually lies well above the solid, so the last ligand may leave more easily at a real step or island. A metal atom can also do so with one of the face's O, as at a kink, and in a further run with one halogen. Either can give etching, which may or may not be real. Where DFT's layers of a compound film's own elements, or of Al or Zn, gather into islands, atoms also pass straight between those and the solids, which can speed etching as well as growth, though a step's values are a lone adatom's. Other atoms first have to leave theirs.", "simulation": "Our own mean-field rate equations, with 15 sites a nm² and nothing fitted to measurements, ran from the clean face for up to 100 cycles. Residues can go on building up for thousands, so even a growth that isn't marked as still changing may later fall, or stop. By-products never return, one with a metal, Si or B but no C or H leaves no faster than its vapour pressure in that functional allows (where it isn't also a reactant, and the calculated solids and 100 Pa of O2 can make it up; RPBE's is often many powers of ten above the others', and can give false etching), and the face keeps its structure. In a cycle, residues stay on top and block the face, and a solid that their chemical potentials favour is only noted. The precursor was also run by itself, on the steps that all its cycles on this face share, and once more with its metal's carbides, nitrides, oxides and phosphides free to grow and one atomic layer of the film within reach. Any carbon of its own can also become graphite, with no barrier, in a third such run, and in no other. In those three its own O, and its N except on a nitride, are crowded as its other fragments are. No other solid has a surface of its own, so the model can miss the growth of an oxide that ends a real window. The cycles ended sooner only where they repeated exactly, or were very slow to integrate. Any others are marked as still changing if their deposit varied by over 5% plus 0.005 atoms a nm² in the last 30, unless they swing. A swing's mean can depend on the time steps. The metal and each calculated compound of the film's two elements can grow, with no barrier to nucleation or to mixing, though a bare metal atom reaches a compound only through its pure solid, and one atomic layer of the earlier film can react in each cycle, or in the whole of a reactant's run by itself. Many windows rest on that depth. Si or B that nothing takes up stays adsorbed, so its dose limits itself by assumption. Bare foreign adatoms that are under 1e-20 a site name no solid, unless the face also holds islands of them, or bare carbon chains.", "crowding": "A fragment's binding weakens as in DFT's layers of it, or of one with the same two or more atoms other than H, and steeply beyond the densest, which a small cell can make too sharp for a large ligand. Any other, and NH3, is raised by the layer's spreading pressure times its van der Waals footprint, and if it's volatile by at most its binding. Any attraction in DFT's layers is left out, unless single atoms gather into islands. A gas with a calculated vapour pressure counts as volatile above 1e-4 Pa, a sharp switch that can itself start or stop the growth. Only this cycle's own layers lend their curves, so another cycle on this face may crowd the same fragment differently. A molecule that may lie on top of the layer takes almost no room, so one that evaporates slowly can pile up past a layer. A metal complex's saddle is raised as its reactants are, and any other by the mean of its two sides. There are no hydrogen bonds between unlike species, so NH3 and H2O are hindered too much. In 5678 of our rev-vdW-DF2 calculations of a fragment or a saddle in a layer of another, made after this rule was chosen, the mean rise was 0.52 eV, and 0.80 eV by this rule, whose mean error was 0.50 eV (77% of the rises' mean size). 40% of those layers were of O, CO, Cl or F, and 75% on pure metals. A full layer can jam, since a step's products need their whole size in it, which can give a false lack of growth. Growth can be very sensitive to those sizes: making one residue 7% smaller cut one cycle's a hundredfold, and giving fragments that differ only in H their own sizes, in place of one, moved some onsets by over 200 K, in several functionals alike. The model also assumes that H crowds only H, that bare metal atoms crowd only each other, that a co-reactant's own O, N, halogen, Si, B, Al or Zn species crowd only each other (but for O beside a halide or oxide precursor), and that all the rest crowd each other. In DFT's layers those groups do crowd each other. The assumption stands in for a real layer's defects and for reactions on top of it, so the groups' amounts can add up to more than a real face holds. One further run has a single group. Where a layer was calculated in two cells, and its lone fragment binds more strongly in the wider one than in the narrower, that gain is left out, as is any smaller repulsion."}, "checks_against_measurements": ["This model missed our pass mark against published processes (70% of each outcome right, and temperatures within 50 K, better than guessing their median and 75% in order). So did an earlier version, whose cases guided its changes. It ran at its own doses, on flat faces, and is fitted to no case, but wasn't built blind to any. Growth counted, self-limited or not, at any temperature that the paper tried, unless one foreign solid stayed favoured. The figures are rev-vdW-DF2's. Its new cases are too few for a pass. Of 6 processes that grew the metal, it grew it in 3, but all of those are just old cases with one more dose. In 6 that grew an oxide or a nitride, it grew no metal, but nothing else either. For 7 precursors, its temperatures of decomposition were a mean 219 K from the published ones (42% of the absolute temperature; +162 K with its sign), or 120 K (23%; +40 K) if their carbon can become graphite, against 85 K for guessing their median. Many of the published ones are only upper bounds, and one is disputed. On the old cases, which are no test of the changes, it grew the metal in 19 of the 24 that did (RPBE in 4, and rev-vdW-DF2 in 2 if every adsorbate crowds every other), and wrongly in 3 of the 11 that didn't. It was off by 78 K (16%; +58 K) in 18 lowest reported temperatures of growth, against 47 K for guessing, and by 267 K (50%; +255 K) in 8 of decomposition, or 126 K (24%; +37 K) with graphite, against 86 K. Temperatures outside 50 to 650 °C count as those ends, and without graphite 9 of the 15 precursors didn't decompose below 650 °C. Most of the processes that grew the metal burn the ligands of Ru, Rh or Ir, and none confirms the model's growth from a chloride, or of a silicide or an aluminide.", "The model also missed our pass mark on published processes for Co, Cu, Ni, Pt, W and four nitrides, with no silicide or aluminide among them. They were listed beforehand, but the model was then changed after runs on closely related cycles, and a few weren't calculated. In rev-vdW-DF2 it grew the metal in 13 of 15 that did (7 if every adsorbate crowds every other, and 4 in RPBE), though two of those were only a Cu precursor's own decomposition. The count stayed at 13 until more of nitrogen's steps were added, which made it 14, but that came after these results had been seen, so the gain is no test. It grew the metal in just 2 of 12 more that had been set aside as poorer tests. It grew a conducting nitride in 2 of 10 that did, and only from 450 °C. Of 28 that gave an oxide, another nitride or nothing, it wrongly grew the conductor in 11 (4 with that crowding), and nothing in 14. With O₂ or O₃ as the only co-reactant, all 12 processes of Co, Cu, Ni and W really gave oxides, but it gave the metal in 7. It was off by a mean 122 K (23% of the absolute temperature; +89 K with its sign) in 11 lowest reported temperatures of growth, most of all on the nitrides, against 79 K for guessing their median. In 11 temperatures of decomposition, many only bounds and none on Cu or Ni, it was off by 264 K (51%; +264 K), or 135 K (26%; +84 K) with graphite, against 66 K. Those figures count as 650 °C the 2 that didn't grow below that, and the 7 that didn't decompose (1 with graphite).", "Against the tabulated enthalpies of 26 whole reactions of 12 precursors (halides, carbonyls and RuO₄), for each molecule of precursor, the mean absolute error was 1.57 eV (47% of the mean size) in rev-vdW-DF2, 1.59 (47%) in r²SCAN+rVV10, 1.94 (57%) in optB88-vdW and 1.76 (52%) in RPBE. Every one was too far uphill in every method, so the methods' spread doesn't show this error. VASP repeated three of them in all but RPBE, and was a further 0.05 to 0.36 eV uphill (2% to 13% of the error). In rev-vdW-DF2, 93 differences between them of over 0.3 eV (5.1 on average) were 15% off, and 95% had the right sign. So rev-vdW-DF2 missed our pass mark (0.5 eV and 15%). For 3 that burn two precursors' ligands, the mean absolute error was 5.53 eV (8.9% of the mean size) in rev-vdW-DF2, 4.46 (7.1%) in r²SCAN+rVV10, 5.67 (9.1%) in optB88-vdW and 4.88 (7.8%) in RPBE. So rev-vdW-DF2 missed our pass mark (the same).", "Against 15 barriers of small molecules on Ru, Rh, Ir and NiAl, derived from measurements (three are those of functionals that match molecular beams, one of them RPBE), the mean absolute error was 0.41 eV (46% of the mean size) in rev-vdW-DF2, 0.50 (55%) in r²SCAN+rVV10, 0.35 (39%) in optB88-vdW and 0.16 (18%) in RPBE. On average rev-vdW-DF2 put the 7 from the gas 0.56 eV (77%) too low, the 5 splittings on the surface 0.29 eV (31%) too low and the 3 recombinations 0.28 eV (22%) too high. In rev-vdW-DF2, 29 differences between them of over 0.2 eV (0.87 on average) were 58% off, and 86% had the right sign. So rev-vdW-DF2 missed our pass mark (0.2 eV and 25%, with differences under 50% off and 85% right in sign). RPBE met it. Trends between faces are barely tested. No measured case had a halogen, a precursor or a large ligand, or was on Mo or a silicide.", "Against 9 binding energies of H, O and small molecules on Ru, Rh and Ir, derived from measurements, the mean absolute error was 0.33 eV (29% of the mean size) in rev-vdW-DF2, 0.49 (43%) in r²SCAN+rVV10, 0.33 (29%) in optB88-vdW and 0.29 (25%) in RPBE. In rev-vdW-DF2, all of them were too strong. RPBE's error is mostly that of NH₃ and two alkanes, which it binds too weakly or not at all. In rev-vdW-DF2, 7 differences between them of over 0.2 eV (0.61 on average) were 25% off, and 100% had the right sign. So rev-vdW-DF2 missed our pass mark (0.2 eV and 25%, with differences under 50% off and 85% right in sign). Trends between faces are barely tested. No measured case had a halogen, a precursor or a large ligand, or was on Mo or a compound."], "this_network": {"fragments": 69, "steps": {"with a saddle": 108, "with no saddle on their lowest proposed path": 1, "with an estimated top": 2, "dropped, since a fragment of theirs falls apart by itself": 1}, "layers": 16}, "how_steps_are_given": "Each functional's list is the reaction energy and the barrier (electronic, in eV), and log10 of the rate constant per second at 200, 300 and 400 °C. All are for the bare face, and count from reactants that lie apart, so crowding changes them. A rate is the constant times each reactant's coverage, and a landing's is for one site at its dose's pressure. The bonds and the prefactor are rev-vdW-DF2's, and the prefactor goes with the electronic barrier at 300 °C. The lists of fastest steps rank only scissions, chosen transfers and desorption, and not additions or most other reverse steps, which may be faster.", "cycle": {"simulation": "rev-vdW-DF2's at 400 °C", "outcome": "no growth of TiSi, with solid C favoured", "route": "A closed route for one unit of film, which doesn't run at any useful rate. It's pieced together from the commonest steps in any of that simulation's cycles, with a preference for taking up a co-reactant and for ordinary by-products.", "net": {"reaction": "TiBr4(g) + 3 SiH3N(CH3)2(g) → TiSi(s) + 3 HN(CH3)2(g) + 2 SiBr2(g) + 3 H2(g)", "electronic energy, and free energy at 200, 300 and 400 °C with each gas at 1 bar, in eV": {"rev-vdW-DF2": [3.5, 1.08, 0.58, 0.09], "r²SCAN+rVV10": [4.23, 1.81, 1.31, 0.81], "optB88-vdW": [3.94, 1.52, 1.02, 0.52], "RPBE": [3.19, 0.77, 0.27, -0.23]}, "agreement": "The functionals agree on the sign at 300 °C, where they differ by up to 1.04 eV, or 131% of its mean size.", "by_other_methods": {"about": "Enthalpy at 298 K, partly from measurement. The gases and the solid's free atoms are in each method, in Gaussians, with rev-vdW-DF2's vibrations. The atoms condense by their elements' measured enthalpies of sublimation (CRC Handbook, 2000), and a compound forms from its elements in rev-vdW-DF2. It has no spin–orbit coupling, whose lowering of a heavy atom would put deposition further downhill. No rate or simulation uses it. Against the tabulated enthalpies of 12 reductions of gaseous halides and oxides by H₂, the mean absolute error was 0.46 eV (20% of the mean size) in ωB97M-V, 0.55 (23%) in ωB97M(2) and 0.35 (15%) in CCSD(T). So ωB97M-V missed our pass mark (0.5 eV and 15%). On the 26 reactions by which the slabs' methods were checked, the mean absolute error was 0.72 eV (21% of the mean size) in ωB97M-V, 0.85 (25%) in ωB97M(2) and 0.32 (9.4%) in CCSD(T). On the 3 that burn ligands, the mean absolute error was 1.68 eV (2.7% of the mean size) in ωB97M-V, 1.68 (2.7%) in ωB97M(2) and 0.32 (2.1%) in CCSD(T) (on the 1 that gave a value). No scored case had Rh or Ir.", "enthalpy_at_25_°C_eV": {"CCSD(T)": 3.56, "ωB97M-V": 2.75, "ωB97M(2)": 3.58}}}, "doses": [{"dose": "TiBr4", "sum": "TiBr4(g) + 1/2 Si* → TiBr3* + 1/2 SiBr2(g)", "steps": [{"step": "TiBr4(g) → TiBr4*", "rev-vdW-DF2": [-2.52, 0.0, 3.6, 3.6, 3.5], "r²SCAN+rVV10": [-2.5, 0.0, 3.6, 3.6, 3.5], "optB88-vdW": [-2.49, 0.0, 3.6, 3.6, 3.5], "RPBE": [-0.67, 0.0, 3.6, 3.6, 3.5]}, {"step": "TiBr4* → TiBr3* + Br*", "times": "1/2", "rev-vdW-DF2": [-0.24, 0.13, 11.1, 11.4, 11.6], "r²SCAN+rVV10": [-0.33, 0.05, 12.0, 12.1, 12.2], "optB88-vdW": [-0.29, 0.08, 11.7, 11.8, 11.9], "RPBE": [-0.53, 0.0, 12.5, 12.5, 12.6], "bonds_at_the_saddle": "Ti–Br 3.24 Å", "log10_prefactor": 12.5}, {"step": "TiBr4* + Si* → TiBr3* + SiBr*", "times": "1/2", "rev-vdW-DF2": [0.0, 0.58, 6.0, 7.1, 7.8], "r²SCAN+rVV10": [0.0, 0.52, 6.6, 7.6, 8.3], "optB88-vdW": [-0.05, 0.55, 6.3, 7.3, 8.0], "RPBE": [-0.23, 0.41, 7.8, 8.5, 9.1], "bonds_at_the_saddle": "Ti–Br 3.29 Å, Br–Si 2.36 Å", "log10_prefactor": 12.2}, {"step": "SiBr* + Br* → SiBr2*", "times": "1/2", "rev-vdW-DF2": [-0.05, 0.07, 11.9, 12.0, 12.1], "r²SCAN+rVV10": [-0.05, 0.13, 11.3, 11.5, 11.7], "optB88-vdW": [0.01, 0.1, 11.6, 11.8, 11.9], "RPBE": [0.04, 0.18, 10.7, 11.1, 11.3], "bonds_at_the_saddle": "Br–Si 3.13 Å", "log10_prefactor": 12.7}, {"step": "SiBr2* → SiBr2(g)", "times": "1/2", "rev-vdW-DF2": [2.7, 2.7, -10.9, -6.1, -2.7], "r²SCAN+rVV10": [2.84, 2.84, -12.3, -7.3, -3.7], "optB88-vdW": [2.65, 2.65, -10.3, -5.6, -2.3], "RPBE": [1.63, 1.63, 0.5, 3.3, 5.3], "log10_prefactor": 17.7}]}, {"dose": "SiH3N(CH3)2", "sum": "TiBr3* + 3 SiH3N(CH3)2(g) → TiSi(s) + 3 HN(CH3)2(g) + 3/2 SiBr2(g) + 3 H2(g) + 1/2 Si*", "steps": [{"step": "SiH3N(CH3)2(g) → SiH3N(CH3)2*", "times": "3", "rev-vdW-DF2": [-1.65, 0.0, 5.0, 4.9, 4.9], "r²SCAN+rVV10": [-1.72, 0.0, 5.0, 4.9, 4.9], "optB88-vdW": [-1.6, 0.0, 5.0, 4.9, 4.9], "RPBE": [-0.42, 0.0, 2.9, 2.3, 2.0]}, {"step": "SiH3N(CH3)2* → SiH2N(CH3)2* + H*", "times": "3", "rev-vdW-DF2": [-0.24, 0.08, 13.0, 13.1, 13.1], "r²SCAN+rVV10": [-0.27, 0.11, 12.7, 12.8, 12.9], "optB88-vdW": [-0.2, 0.09, 12.9, 13.0, 13.1], "RPBE": [-0.18, 0.08, 13.0, 13.0, 13.1], "bonds_at_the_saddle": "Si–H 2.01 Å", "log10_prefactor": 13.8}, {"step": "SiH2N(CH3)2* → SiHN(CH3)2* + H*", "times": "3", "rev-vdW-DF2": [0.09, 0.29, 10.6, 11.1, 11.4], "r²SCAN+rVV10": [0.16, 0.34, 10.2, 10.7, 11.1], "optB88-vdW": [0.11, 0.34, 10.2, 10.7, 11.1], "RPBE": [0.14, 0.31, 10.5, 11.0, 11.3], "bonds_at_the_saddle": "Si–H 1.80 Å", "log10_prefactor": 13.7}, {"step": "SiHN(CH3)2* → SiN(CH3)2* + H*", "times": "3", "rev-vdW-DF2": [0.14, 0.51, 8.4, 9.2, 9.8], "r²SCAN+rVV10": [0.21, 0.61, 7.3, 8.3, 9.1], "optB88-vdW": [0.18, 0.56, 7.8, 8.8, 9.5], "RPBE": [0.26, 0.61, 7.3, 8.4, 9.1], "bonds_at_the_saddle": "Si–H 2.04 Å", "log10_prefactor": 13.7}, {"step": "SiN(CH3)2* → N(CH3)2* + Si*", "times": "3", "rev-vdW-DF2": [0.34, 0.83, 5.2, 6.7, 7.7], "r²SCAN+rVV10": [0.32, 0.96, 3.8, 5.5, 6.7], "optB88-vdW": [0.39, 0.84, 5.0, 6.5, 7.6], "RPBE": [0.3, 0.79, 5.6, 7.0, 8.0], "bonds_at_the_saddle": "N–Si 2.71 Å", "log10_prefactor": 13.9}, {"step": "TiBr3* → TiBr2* + Br*", "rev-vdW-DF2": [0.45, 0.48, 7.5, 8.4, 9.0], "r²SCAN+rVV10": [0.52, 0.59, 6.3, 7.4, 8.1], "optB88-vdW": [0.43, 0.5, 7.3, 8.2, 8.9], "RPBE": [0.29, 0.53, 6.9, 7.9, 8.6], "bonds_at_the_saddle": "Ti–Br 3.28 Å", "log10_prefactor": 12.6}, {"step": "N(CH3)2* + H* → HN(CH3)2*", "times": "3", "rev-vdW-DF2": [-0.31, 0.8, 6.2, 7.7, 8.7], "r²SCAN+rVV10": [-0.38, 0.83, 5.9, 7.4, 8.5], "optB88-vdW": [-0.35, 0.79, 6.3, 7.8, 8.8], "RPBE": [-0.58, 0.6, 8.4, 9.4, 10.2], "bonds_at_the_saddle": "N–H 1.59 Å", "log10_prefactor": 14.7}, {"step": "HN(CH3)2* → HN(CH3)2(g)", "times": "3", "rev-vdW-DF2": [1.41, 1.41, 3.0, 5.3, 7.0], "r²SCAN+rVV10": [1.5, 1.5, 2.0, 4.6, 6.3], "optB88-vdW": [1.47, 1.47, 2.4, 4.9, 6.6], "RPBE": [0.64, 0.64, 11.2, 12.1, 12.8], "log10_prefactor": 17.8}, {"step": "TiBr2* → TiBr* + Br*", "rev-vdW-DF2": [1.06, 1.06, 2.0, 3.9, 5.2], "r²SCAN+rVV10": [0.96, 0.96, 3.3, 5.2, 6.4], "optB88-vdW": [1.02, 1.02, 2.7, 4.5, 5.7], "RPBE": [0.96, 0.96, 2.8, 4.6, 5.8], "bonds_at_the_saddle": "Ti–Br 3.99 Å", "log10_prefactor": 13.3}, {"step": "TiBr* → Ti* + Br*", "rev-vdW-DF2": [1.04, 1.07, 1.0, 3.0, 4.4], "r²SCAN+rVV10": [1.15, 1.2, -0.4, 1.8, 3.4], "optB88-vdW": [1.02, 1.08, 0.9, 2.9, 4.3], "RPBE": [1.06, 1.17, -0.1, 2.1, 3.6], "bonds_at_the_saddle": "Ti–Br 5.14 Å", "log10_prefactor": 12.4}, {"step": "2 H* → H2*", "times": "3", "rev-vdW-DF2": [0.11, 0.74, 6.3, 7.6, 8.5], "r²SCAN+rVV10": [0.14, 0.79, 5.8, 7.2, 8.2], "optB88-vdW": [0.07, 0.74, 6.3, 7.6, 8.6], "RPBE": [-0.01, 0.69, 6.8, 8.0, 8.9], "bonds_at_the_saddle": "H–H 1.36 Å", "log10_prefactor": 14.1}, {"step": "H2* → H2(g)", "times": "3", "rev-vdW-DF2": [0.38, 0.38, 11.3, 11.9, 12.2], "r²SCAN+rVV10": [0.42, 0.42, 10.9, 11.5, 12.0], "optB88-vdW": [0.36, 0.36, 11.6, 12.1, 12.4], "RPBE": [0.17, 0.17, 13.0, 13.1, 13.1], "log10_prefactor": 15.2}, {"step": "Ti* → Ti(s)", "reaction_energy_eV": {"rev-vdW-DF2": -1.12, "r²SCAN+rVV10": -0.99, "optB88-vdW": -1.12, "RPBE": -1.08}}, {"step": "1/2 Ti(s) + Si* → 1/2 TiSi2(s)", "times": "2", "reaction_energy_eV": {"rev-vdW-DF2": -1.04, "r²SCAN+rVV10": -1.15, "optB88-vdW": -0.98, "RPBE": -1.05}}, {"step": "TiSi2(s) → TiSi(s) + Si*", "reaction_energy_eV": {"rev-vdW-DF2": 0.32, "r²SCAN+rVV10": 0.33, "optB88-vdW": 0.24, "RPBE": 0.34}}, {"step": "Br* + Si* → SiBr*", "times": "3/2", "rev-vdW-DF2": [0.24, 0.3, 9.1, 9.7, 10.1], "r²SCAN+rVV10": [0.33, 0.41, 7.9, 8.7, 9.2], "optB88-vdW": [0.24, 0.32, 9.0, 9.6, 10.0], "RPBE": [0.3, 0.41, 8.0, 8.8, 9.3], "bonds_at_the_saddle": "Si–Br 2.83 Å", "log10_prefactor": 12.3}, {"step": "SiBr* + Br* → SiBr2*", "times": "3/2", "values": "as above"}, {"step": "SiBr2* → SiBr2(g)", "times": "3/2", "values": "as above"}]}]}, "competing_reactions": {"fastest_steps_of_each_reactant_and_ligand": {"TiBr4*": [{"step": "TiBr4* → TiBr3* + Br*", "values": "as above"}, {"step": "TiBr4* + Si* → TiBr3* + SiBr*", "values": "as above"}, {"step": "TiBr4* + SiH3* → TiBr3* + SiH3Br*", "rev-vdW-DF2": [-0.07, 0.75, 4.7, 6.2, 7.2], "r²SCAN+rVV10": [-0.14, 0.82, 3.9, 5.5, 6.6], "optB88-vdW": [-0.07, 0.7, 5.3, 6.6, 7.6], "RPBE": [-0.29, 0.73, 4.9, 6.3, 7.3], "bonds_at_the_saddle": "Ti–Br 3.58 Å, Br–Si 3.03 Å", "log10_prefactor": 12.8}, {"step": "TiBr4* → TiBr4(g)", "rev-vdW-DF2": [2.52, 2.52, -8.7, -4.2, -1.1], "r²SCAN+rVV10": [2.5, 2.5, -8.5, -4.0, -0.9], "optB88-vdW": [2.49, 2.49, -8.4, -3.9, -0.8], "RPBE": [0.67, 0.67, 11.1, 12.1, 12.8], "log10_prefactor": 18.0}], "SiH3N(CH3)2*": [{"step": "SiH3N(CH3)2* → SiH2N(CH3)2* + H*", "values": "as above"}, {"step": "SiH3N(CH3)2* → N(CH3)2* + SiH3*", "rev-vdW-DF2": [0.11, 0.58, 7.5, 8.5, 9.2], "r²SCAN+rVV10": [0.13, 0.63, 7.0, 8.1, 8.8], "optB88-vdW": [0.16, 0.56, 7.7, 8.6, 9.3], "RPBE": [0.12, 0.58, 7.5, 8.5, 9.2], "bonds_at_the_saddle": "N–Si 2.41 Å", "log10_prefactor": 13.6}, {"step": "SiH3N(CH3)2* → SiH3N(CH3)2(g)", "rev-vdW-DF2": [1.65, 1.65, 1.9, 4.8, 6.9], "r²SCAN+rVV10": [1.72, 1.72, 1.2, 4.2, 6.3], "optB88-vdW": [1.6, 1.6, 2.5, 5.3, 7.2], "RPBE": [0.42, 0.42, 13.0, 13.1, 13.1], "log10_prefactor": 19.3}]}, "the_precursor_alone": {"about": "One dose and purge of the precursor on the clean face at 400 °C, in rev-vdW-DF2's simulation.", "gases_given_off_less_taken_up_per_nm2": {"TiBr4(g)": -1.7, "TiBr3(g)": 0.56}, "left_on_each_nm2": {"Br*": 1.7, "TiBr3*": 1.1, "Si*": 0.32}, "one_of_its_routes": "TiBr4(g) → TiBr3* + Br*", "steps": [{"step": "TiBr4(g) → TiBr4*", "values": "as above"}, {"step": "TiBr4* → TiBr3* + Br*", "values": "as above"}]}, "by_thermodynamics": {"about": "Each reactant's most favourable overall reaction by itself or with the film, whatever its rate, among the calculated solids and this network's gases, by rev-vdW-DF2's free energy at 300 °C.", "TiBr4": "none", "SiH3N(CH3)2": {"reaction": "7 TiSi(s) + SiH3N(CH3)2(g) → 4 TiSi2(s) + 2 TiC(s) + TiN(s) + 9/2 H2(g)", "electronic energy, and free energy at 200, 300 and 400 °C with each gas at 1 bar, in eV": {"rev-vdW-DF2": [-2.38, -4.92, -5.29, -5.67], "r²SCAN+rVV10": [-2.02, -4.55, -4.92, -5.3], "optB88-vdW": [-2.13, -4.67, -5.04, -5.42], "RPBE": [-0.84, -3.38, -3.75, -4.13]}, "agreement": "The functionals agree on the sign at 300 °C, where they differ by up to 1.54 eV, or 32% of its mean size."}}, "decomposition_in_the_gas": {"method": "Single points in Gaussian bases in our DFT code, on PBE0-D3(BJ) structures, for the single steps that a search with the learned potential OrbMol-v2 found likeliest. Saddles have transition-state theory's rates, and bonds that break without one a ceiling, from rejoining at every collision. The rates are for 10 Pa of the vapour in 100 Pa of N2, and are forward ones alone, so less is lost where the products rejoin. Surfaces, chains and routes of several steps aren't counted, and can be far faster. Against 5 measured rates of silanes' and aluminium alkyls' eliminations at high pressure, the rates were off by a mean factor of 18.1 in ωB97M-V, 19.8 in PBE0-D3(BJ) and 86.0 in r²SCAN-D4. As free-energy barriers, in ωB97M-V, 8 differences between them of over 0.2 eV (0.68 on average) were 29% off, and 100% had the right sign. So ωB97M-V missed our pass mark (tenfold, with differences under 50% off and 85% right in sign). No transition metal's rate was checked, nor the slowing at low pressure. These rates aren't in the simulation.", "TiBr4": {"fastest_at_400_°C": "TiBr4 → TiBr3 + Br", "doubts": ["Some of these results are doubtful; see the notes after them."], "log10 of a ceiling on the calculated channels' forward rate per second at 200, 300 and 400 °C": {"ωB97M-V": [-13.8, -9.1, -5.9], "PBE0-D3(BJ)": [-16.9, -11.6, -7.9], "r²SCAN-D4": [-20.5, -14.4, -10.3], "ωB97M(2)": [-18.9, -13.2, -9.3], "CCSD(T)": [-18.2, -12.6, -8.8]}, "notes_on_the_results": {"doubts": ["ωB97M-V's energy of TiBr4 → TiBr3 + Br is 44 kJ/mol below CCSD(T)'s 334 (both electronic), so the main value is unsure."]}}, "SiH3N(CH3)2": {"fastest_at_400_°C": "SiH3N(CH3)2 → SiHN(CH3)2 + H2", "log10 of the calculated channels' forward rate per second at 200, 300 and 400 °C": {"ωB97M-V": [-14.8, -9.8, -6.3], "PBE0-D3(BJ)": [-13.4, -8.7, -5.3], "r²SCAN-D4": [-12.9, -8.3, -4.9], "ωB97M(2)": [-15.8, -10.6, -7.0], "CCSD(T)": [-15.0, -10.0, -6.5]}}}}, "simulated_growth": {"about": "Simulated every 25 °C. Growth is the metal's atoms a nm² in the last cycle, and counts from 0.15. It's unlimited, as in chemical vapour deposition, if it's over 30 or if a dose of the precursor by itself still deposits over a quarter as much after 200 to 1,900 s of it, on the shared steps, which lack any traps or routes that this cycle's add. That deposit may then still be changing, by tenfold or more. What one reactant deposits otherwise is named at about that share, and etching is a net loss of the metal. Such rates assume an endless supply of gas. Self-limited growth needn't be saturated, since the cycle may clear the residues that stop a reactant by itself. A window is where growth is self-limited, the metal's share of the deposit is within 9 at.% of the film's, the precursor doesn't go on depositing with its residues, and no foreign solid is named. One is named only if it's favoured at the end of every dose (in unlimited growth, of the precursor's), among the elements and the incomplete set of compounds, nearly all binary, that were calculated. The face also has to hold over one atom a nm² of each of its foreign elements, even if only in whole ligands, so a solid may be favoured within a window too. Of several, the one that gains most for each of its atoms is named, though another may be more stable. Where the cycles swing, and no solid passes that test in all of them, one that passes it in over half of them is named. All four functionals put every checked deposition from a halide, a carbonyl or RuO4 too far uphill, by about half of its enthalpy's mean size, so a lack of growth, or etching, may be false even where they agree.", "rev-vdW-DF2": {"outcomes": {"50 to 75 °C": "no growth of TiSi, with solid SiC favoured", "100 to 175 °C": "no growth of TiSi", "200 to 325 °C": "no growth of TiSi, with solid SiC favoured", "350 to 525 °C": "no growth of TiSi, with solid C favoured", "550 to 575 °C": "no growth of TiSi, with solid C favoured; a dose converts or removes nearly all of the main solid within reach, so the amounts may depend on that assumed depth", "600 to 625 °C": "etching, with solid C favoured; a dose converts or removes nearly all of the main solid within reach, so the amounts may depend on that assumed depth", "650 °C": "the equations couldn't be integrated"}, "°C": [100, 150, 200, 250, 300, 350, 400], "Ti in a cycle": [0, 0, 0, 0, 0, 0, 0], "Si in a cycle": [0, 0, 0, 0, 0, 0, 0], "Ti from the precursor alone": [0, 0, 0, 0, 0, 0, -0.0094], "at_400_°C_where_the_cycles_give_no_growth": {"left_on_each_nm2": {"Si*": 14, "C2*": 4.0, "Br*": 0.1}}}, "r²SCAN+rVV10": {"outcomes": {"50 to 200 °C": "no growth of TiSi", "225 to 500 °C": "no growth of TiSi, with solid SiC favoured", "525 °C": "no growth of TiSi, with solid SiC favoured; a dose converts or removes nearly all of the main solid within reach, so the amounts may depend on that assumed depth", "550 °C": "no growth of TiSi, with solid C favoured; a dose converts or removes nearly all of the main solid within reach, so the amounts may depend on that assumed depth", "575 to 650 °C": "etching, with solid C favoured; a dose converts or removes nearly all of the main solid within reach, so the amounts may depend on that assumed depth"}, "°C": [100, 150, 200, 250, 300, 350, 400], "Ti in a cycle": [0, 0, 0, 0, 0, 0, 0], "Si in a cycle": [0, 0, 0, 0, 0, 0, 0], "Ti from the precursor alone": [0, 0, 0, 0, 0, -0.008, -0.037], "at_400_°C_where_the_cycles_give_no_growth": {"left_on_each_nm2": {"Si*": 14, "C2*": 3.8, "Br*": 0.29}, "most_limiting_step": "None was confirmed. Making N(CH3)2* + H* → HN(CH3)2* ten times faster both ways raises the growth a few cycles later from -6.2e-08 to 2.6e-07, the most of 62 tried that pile up no residue, but that gain fades. Over the last 20 of 200 more cycles the mean growth is -3.7e-08 with that haste, and -4.3e-09 without. No other step was followed so long."}}, "optB88-vdW": {"outcomes": {"50 to 225 °C": "no growth of TiSi", "250 to 450 °C": "no growth of TiSi, with solid SiC favoured", "475 to 525 °C": "no growth of TiSi, with solid C favoured; a dose converts or removes nearly all of the main solid within reach, so the amounts may depend on that assumed depth", "550 to 600 °C": "etching, with solid C favoured; a dose converts or removes nearly all of the main solid within reach, so the amounts may depend on that assumed depth", "625 °C": "the equations couldn't be integrated", "650 °C": "etching, with solid C favoured; a dose converts or removes nearly all of the main solid within reach, so the amounts may depend on that assumed depth"}, "°C": [100, 150, 200, 250, 300, 350, 400], "Ti in a cycle": [0, 0, 0, 0, 0, 0, 0], "Si in a cycle": [0, 0, 0, 0, 0, 0, 0], "Ti from the precursor alone": [0, 0, 0, 0, 0, 0, -0.019], "at_400_°C_where_the_cycles_give_no_growth": {"left_on_each_nm2": {"Si*": 14, "C2*": 3.9, "Br*": 0.18}, "most_limiting_step": "SiBr2* → SiBr2(g), in the dose and purge of TiBr4. Its barrier on the bare face is 2.65 eV. Made ten times faster both ways, it raises the growth a few cycles later from 0.00013 to 0.0032, the most of 45 tried that pile up no residue. Over the last 20 of 200 more cycles the mean growth is 0.0022 with that haste, and 0.00011 without."}}, "RPBE": {"outcomes": {"50 to 375 °C": "no growth of TiSi", "400 to 425 °C": "no growth of TiSi; a dose converts or removes nearly all of the main solid within reach, so the amounts may depend on that assumed depth", "450 to 650 °C": "etching; a dose converts or removes nearly all of the main solid within reach, so the amounts may depend on that assumed depth"}, "°C": [100, 150, 200, 250, 300, 350, 400], "Ti in a cycle": [0, 0, 0, 0, 0, 0, 0], "Si in a cycle": [0, 0, 0, 0, 0, 0, 0], "Ti from the precursor alone": [0, 0, 0, 0, 0, -0.051, "etches all within reach"], "at_400_°C_where_the_cycles_give_no_growth": {"left_on_each_nm2": {"Si*": 14}}}, "rev-vdW-DF2, if every adsorbate crowds every other": {"50 to 525 °C": "no growth of TiSi", "550 °C": "no growth of TiSi; a dose converts or removes nearly all of the main solid within reach, so the amounts may depend on that assumed depth", "575 to 650 °C": "etching; a dose converts or removes nearly all of the main solid within reach, so the amounts may depend on that assumed depth"}, "rev-vdW-DF2, if a metal atom can join or leave the film with one halogen, as at a kink": {"50 to 75 °C": "no growth of TiSi, with solid SiC favoured", "100 to 150 °C": "no growth of TiSi", "175 to 250 °C": "no growth of TiSi, with solid SiC favoured", "275 to 475 °C": "no growth of TiSi, with solid C favoured", "500 to 525 °C": "etching, with solid C favoured", "550 to 600 °C": "etching, with solid C favoured; a dose converts or removes nearly all of the main solid within reach, so the amounts may depend on that assumed depth", "625 °C": "the equations couldn't be integrated", "650 °C": "etching, with solid C favoured; a dose converts or removes nearly all of the main solid within reach, so the amounts may depend on that assumed depth"}}, "one_simulated_cycle": {"about": "Cycle 96 of rev-vdW-DF2's simulation at 400 °C, on each nm². Only the largest amounts are given.", "doses": [{"dose": "TiBr4", "gases_given_off_less_taken_up": {"TiBr3(g)": 0.76, "TiBr4(g)": -0.76, "SiBr2(g)": 0.33}, "left_after_its_purge": {"Si*": 14, "C2*": 4.0, "Br*": 0.18}, "change_in_solids": {"TiSi2(s)": -0.22, "TiSi(s)": 0.14}}, {"dose": "SiH3N(CH3)2", "gases_given_off_less_taken_up": {"H2(g)": 0.79, "SiH3N(CH3)2(g)": -0.37, "CH3NCH2(g)": 0.31, "HCN(g)": 0.05, "SiBr2(g)": 0.037, "C2H2(g)": 0.025, "HBr(g)": 0.02}, "left_after_its_purge": {"Si*": 14, "C2*": 4.0, "Br*": 0.1}, "change_in_solids": {"TiSi2(s)": 0.22, "TiSi(s)": -0.14}}]}, "simulated_window_up_to_400_°C": {"rev-vdW-DF2": "none", "r²SCAN+rVV10": "none", "optB88-vdW": "none", "RPBE": "none", "agreement": "No functional has one.", "rev-vdW-DF2, if every adsorbate crowds every other": "none", "rev-vdW-DF2, if a metal atom can join or leave the film with one halogen, as at a kink": "none"}}